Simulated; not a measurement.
{"step": "CH2OH* → CH2* + OH*", "face": "CoSi₂(110)", "about": "Part of a network of reactions for the thermal atomic layer deposition of CoSi2 on itself. The slab was cut from the crystal at rev-vdW-DF2's lattice (a = 5.349 Å), and is 7.6 Å thick, with its lowest 60% of atoms held and Co and Si outermost. In rev-vdW-DF2 its surface energy is 16% above that of the lowest face that was tried, (111), at chemical potentials midway between those of the film's equilibria with its two neighbouring solids. In rev-vdW-DF2's tests of this slab with Cl, CO and an adatom, a finer k-mesh than the energies' moved an energy of adsorption by up to 0.03 eV (1.8%), a wider cell (where the site was the same) by 0.02 eV (1.3%), and more held layers by 0.03 eV (1.8%), where the percentages are of those energies' mean size.", "method": "Plane-wave PAW DFT in our DFT code. rev-vdW-DF2 made the structures and vibrations, from starts that learned potentials proposed, and r²SCAN+rVV10, optB88-vdW and RPBE are single points on those structures. optB88-vdW is close kin to rev-vdW-DF2, so their agreement shows little, and RPBE has no dispersion, so it binds large fragments too weakly. A star marks what is adsorbed. Each fragment is alone in its cell on a clean face, where a film that grows is crowded and rough. Energies are electronic, with no zero-point energy unless they say so. The slab is Co30Si60, with its lowest 54 atoms held, in a cell of 1.21 nm² by 22.5 Å, with a dipole correction. Its k-mesh is 2×2 shifted for structures and 3×3 shifted for energies, which are extrapolated from a Gaussian smearing of 0.2 eV. Each energy had a search for lower electronic states. rev-vdW-DF2's also tested for a magnet, and the other methods have spin only where it found one. Wavenumbers are with the slab held still, so by the reduced mass the stretch of a bond to one of its atoms is too low, by up to about half where that atom is much the lighter. Reactants and products are each at their lowest found, and apart, from runs that aren't among those timed here. Atoms count as bonded within 1.22 times the sum of their covalent radii plus 0.1 Å, and hollows of different stacking aren't told apart.", "search": "The learned potential PET-MAD began 18 scans and 40 guesses with the bonds half made, and refined the lowest, which it also tried at 24 other places. Another learned potential climbed from 32 copies of the lowest tops. DFT tried 3 of the lowest paths, and a lower one may exist. Moves between sites and conformers are taken to be faster than the step. One calculator jumped between all these structures, which is the likely cause of any warning on its trajectory's energy.", "known_errors": ["Against 15 barriers of small molecules on Ru, Rh, Ir and NiAl, derived from measurements (three are those of functionals that match molecular beams, one of them RPBE), the mean absolute error was 0.41 eV (46% of the mean size) in rev-vdW-DF2, 0.50 (55%) in r²SCAN+rVV10, 0.35 (39%) in optB88-vdW and 0.16 (18%) in RPBE. On average rev-vdW-DF2 put the 7 from the gas 0.56 eV (77%) too low, the 5 splittings on the surface 0.29 eV (31%) too low and the 3 recombinations 0.28 eV (22%) too high. In rev-vdW-DF2, 29 differences between them of over 0.2 eV (0.87 on average) were 58% off, and 86% had the right sign. So rev-vdW-DF2 missed our pass mark (0.2 eV and 25%, with differences under 50% off and 85% right in sign). RPBE met it. Trends between faces are barely tested. No measured case had a halogen, a precursor or a large ligand, or was on Mo or a silicide.", "A random 162 steps were searched again on PET-MAD alone, about three times as hard and from another seed. In rev-vdW-DF2 its top was over 0.1 eV lower (about 14% of a typical barrier) in 24, and that much higher in 11. Only 10 of the lower ones were converged saddles that lead to the products, and those were at most 0.5 eV lower.", "As a test of the program alone, VASP made r²SCAN+rVV10 single points on the same structures for 1099 steps of smaller fragments without spin. Its barriers differed from our DFT code's by a mean 0.004 eV (0.6% of their mean size), and by at most 0.03."], "outcome": "The top is a saddle that was converged on DFT's forces, with a negative curvature along its mode. DFT relaxations from its two sides gave the structures before and after it. Those could stop at 0.05 eV/Å, so either may be a shelf and no true minimum.", "top_above_the_reactants_eV": {"rev-vdW-DF2": 0.42, "r²SCAN+rVV10": 0.44, "optB88-vdW": 0.39, "RPBE": 0.44, "range": "0.05 eV, 12% of their mean size (0.05 eV without RPBE)"}, "reaction_energy_eV": {"rev-vdW-DF2": -1.44, "r²SCAN+rVV10": -1.6, "optB88-vdW": -1.45, "RPBE": -1.41, "range": "0.19 eV, 13% of their mean size (0.16 eV without RPBE)", "signs": "agree"}, "rates": {"about": "By transition-state theory, at kT/h over the highest in free energy of the top and the two sides, with no tunnelling, diffusion or count of equivalent paths. Where two fragments meet, a constant is per site, and is to be multiplied by both coverages. The adsorbate's atoms vibrate harmonically on a rigid slab, with imaginary modes and those under 50 cm⁻¹ raised to that, which understates the entropy of what is loosely bound.", "°C": [200, 300, 400], "forward": {"rev-vdW-DF2_zero_point_change_to_the_top_eV": -0.08, "rev-vdW-DF2_prefactor_over_the_top_at_300_°C_per_s": "8.8e+12", "log10_rate_constant_per_s": {"rev-vdW-DF2": [9.2, 9.9, 10.4], "r²SCAN+rVV10": [9.0, 9.8, 10.3], "optB88-vdW": [9.6, 10.2, 10.7], "RPBE": [9.0, 9.7, 10.3], "range": [0.6, 0.5, 0.4], "range_without_RPBE": [0.6, 0.4, 0.4]}}, "backward": {"rev-vdW-DF2_zero_point_change_to_the_top_eV": 0.01, "rev-vdW-DF2_prefactor_over_the_top_at_300_°C_per_s": "5.7e+12", "log10_rate_constant_per_s": {"rev-vdW-DF2": [-7.1, -3.7, -1.2], "r²SCAN+rVV10": [-9.0, -5.2, -2.5], "optB88-vdW": [-6.9, -3.4, -1.0], "RPBE": [-7.0, -3.6, -1.1], "range": [2.1, 1.8, 1.5], "range_without_RPBE": [2.1, 1.8, 1.5]}}}, "in_rev-vdW-DF2": {"apart": {"CH2OH*": "C to 1 Si; O to 1 Si", "CH2*": "C to 2 Si", "OH*": "O to 2 Si"}, "along_the_path": {"before": {"eV_against_the_top_on_the_structures_mesh": -0.42, "parting_C1–O4_Å": 1.49, "bonded": "C to 1 Si; O to 1 Si"}, "top": {"eV_against_the_top_on_the_structures_mesh": 0.0, "parting_C1–O4_Å": 1.92, "bonded": "C to 1 Si; O to 1 Si"}, "after": {"eV_against_the_top_on_the_structures_mesh": -1.4, "parting_C1–O4_Å": 3.5, "bonded": "C to 1 Co and 1 Si; O to 1 Co and 1 Si"}}, "at_the_top": {"bonds_to_the_slab_Å": {"C1–Si(s)": [1.85], "O4–Si(s)": [1.79]}, "own_bonds_Å": {"C1–H2": 1.1, "C1–H3": 1.09, "O4–H5": 0.99}, "bader_charge_e": -1.1, "bader_charges_e": {"C1": -0.6, "H2": 0.07, "H3": 0.07, "O4": -1.2, "H5": 0.56}, "work_function_eV": {"clean": 5.09, "with_it": 4.8}, "largest_move_of_a_slab_atom_Å": 0.32, "wavenumbers_cm-1": "434i 128 188 216 445 565 607 675 844 890 1004 1334 2999 3094 3456", "structure_Å": "C1 0.00 0.00 1.53; H2 0.34 0.39 2.50; H3 -0.20 -1.08 1.55; O4 -1.87 0.39 1.60; H5 -1.95 1.37 1.72; Si(s) 0.47 0.80 -0.07; Si(s) -2.43 -0.05 -0.04"}}, "run_times": ["a search for a fragment's poses with the learned potential PET-MAD (95 atoms): 493 s on 16 vCPUs (Intel Xeon).", "a search for a step's saddles with the learned potential PET-MAD (95 atoms): 1,660 s on 16 vCPUs (Intel Xeon).", "rev-vdW-DF2 search for a saddle and its ends in our DFT code, with the learned potential PET-MAD choosing the steps (95 atoms): 902 s on 16 vCPUs (Intel Xeon).", "rev-vdW-DF2 relaxation of a slab in our DFT code (90 atoms): 25 s on 16 vCPUs (AMD EPYC).", "rev-vdW-DF2 single point on a slab in our DFT code, with a search for lower electronic states, 3 runs (90 to 95 atoms): 28 to 399 s each on 16 vCPUs (AMD EPYC, Intel Xeon).", "r²SCAN+rVV10 single point on a slab in our DFT code, with a search for lower electronic states, 2 runs (90 to 95 atoms): 234 to 236 s each on 16 vCPUs (AMD EPYC, Intel Xeon).", "optB88-vdW single point on a slab in our DFT code, with a search for lower electronic states, 2 runs (90 to 95 atoms): 46 to 56 s each on 16 vCPUs (AMD EPYC, Intel Xeon).", "RPBE single point on a slab in our DFT code, with a search for lower electronic states, 2 runs (90 to 95 atoms): 40 to 50 s each on 16 vCPUs (AMD EPYC, Intel Xeon).", "searches for saddles and their ends with a learned potential, and not DFT (95 atoms): 19 s on one shared H100.", "rev-vdW-DF2 force constants of an adsorbate by finite differences in our DFT code (95 atoms): 781 s on 16 vCPUs (Intel Xeon)."]}